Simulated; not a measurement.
{"property": "formation energy and charge levels of a defect in a 2D semiconductor or insulator", "host": "monolayer ZrS₂ (1T)", "formula": "ZrS2", "defect": "an adatom of O", "symbol": "O_ad", "series": ["Adatoms on monolayer ZrS₂, with what is put in changing", "Monolayers with O as an adatom, with the host changing"], "method": "Plane-wave PAW DFT in our DFT code, on a free-standing monolayer that repeats only in its plane, with no symmetry and no vibrations. r²SCAN+rVV10 made 94 rough relaxations in a cell of 36 sites at one k-point, from different sites, remade bonds, random moves and net spins, and from the lowest neutral shapes among 120 relaxations in the learned potential PET-MAD and in another. r²SCAN+rVV10 relaxed the lowest few at each charge in the main cell of 108 sites at Γ, and HSE06, which has no dispersion here, relaxed the lowest few of those, and each charge's shape at the next. r²SCAN+rVV10 also tried HSE06's lowest. rev-vdW-DF2 relaxed only r²SCAN+rVV10's lowest, or failing that HSE06's. Each of these three functionals has its own lattice, which is held. Forces were brought under 0.025 eV/Å. The charges from −2 to +2 were tried. The screened hybrid is a single point on HSE06's structure. It is r²SCAN with a share of exact exchange that follows the sheet's calculated screening, from 9% at short range to 100% at long range. Spin–orbit coupling is only in the values that name it, which are single points with any moment along the normal. Each listed charge's lowest state in the main cell was tested by our DFT code's search for lower electronic states. A charged cell is corrected to a lone defect by our own form of the dielectric-slab correction (after Komsa and others, Phys. Rev. X 4, 031044), with r²SCAN+rVV10's static polarisabilities and the far atoms' potentials.", "lab_check_and_known_error": "This kind missed its lab check for levels, sites and ionisation energies, and passed it for the type of doping. The levels were measured by tunnelling in Mo and W dichalcogenides on substrates, while these sheets are free, and are themselves uncertain by 0.1 to 0.35 eV. With spin–orbit shifts added, HSE06's one-electron levels missed 21 measured depths by 0.30 eV on average (14% of the gap, against a mark of 10%), mostly by being shallower, and ordered 87% of clearly different pairs rightly. Its charge transition levels missed 12 by 0.29 eV (15%), the screened hybrid's by 0.27 (14%), and both ordered only 55% rightly. HSE06 had the measured type of doping in 24 of 26 cases, and the site, shape or spin in 10 of 14, some of them measured on thicker crystals, and two hosts' ionisation energies missed by 3% on average. Before doubtful measurements were set aside those were 25 of 29, 10 of 15 and, for three hosts, 6%. No formation energy was checked against a measurement. In r²SCAN+rVV10, and mostly in Mo and W dichalcogenides, a cell about twice as large moved formation energies and levels by 0.02 eV on average (under 1% of the mean energy or gap), though a shallow carrier's can move by 0.2. In that functional VASP repeated 49 formation energies to 0.02 eV on average (0.7% of their mean size), and 99 levels to under 0.01 eV (0.3% of the gap). In 59 cases from across this kind, a search with three times the starts found an HSE06 state that was over 0.1 eV lower (4% of a typical gap) at 10 of 195 charges, by up to 0.85 eV, though at none in a Mo or W dichalcogenide.", "definitions": "A defect counts as named while its guests stay near their sites and no other atom leaves its own by most of a bond. Other defects of the same atoms, such as swaps, weren't searched in full. Charge transition levels are thermodynamic, between the lowest shapes and spins found at each charge, and include the weakly screened energy of charging a sheet in vacuum. Of the band gaps, only the screened hybrid's and G₀W₀'s have that energy too, so a level just beyond another method's edge (a negative depth) can be inside a free sheet's gap. The screened hybrid's depths can be a few tenths of an eV too large, as its gap is mostly wider than G₀W₀'s and lacks spin–orbit coupling. A substrate or a dielectric would narrow the gap, and make donors and acceptors shallower. A carrier spreads over the cell if its mean weight on the outer half of the atoms is over 60% of that on all. A charge that is only such a carrier isn't counted, and a method that doesn't hold a charge has no value for its levels. A defect that is positive at mid-gap acts as a donor, and one that is negative as an acceptor, while a neutral one may still be a deep trap. There two charges are given where a level lies within 0.1 eV, and a neutral defect's spread carrier counts as given up. The screening length is 2π times the in-plane polarisability. One-electron levels are Kohn–Sham eigenvalues above that method's valence band, aligned by the far atoms with no charge correction. They're among the ten bands on either side of the last filled one, less those that spread over the cell. Without spin or spin–orbit coupling each holds two electrons. HSE06's solid reservoirs have r²SCAN+rVV10's cells, which are scaled to its own minimum unless they hold layers, chains or molecules. In a limit that is rich in one of the host's elements, the monolayer sets the other's, and no further compound is considered. A method in which the monolayer is unstable against its elements has no such limits. Heights count from the bent sheet, and nearest atoms are in Å from the defect's middle, with z along the normal. Moments are Hirshfeld's. A small v is a vacancy.", "notes": ["In HSE06 and r²SCAN+rVV10 neutral O_ad is metastable, since the same atoms are lower as another defect, which is described at the end. No barrier between them was calculated, and no other neutral value is of that form.", "O_ad(+2) fits the model of its charge poorly, so its correction is less sure.", "At the charge +1 the atoms ended as another defect than HSE06's, or didn't settle, in rev-vdW-DF2, so those values are left out.", "In HSE06 and the screened hybrid the charge +2 is stable over less than 0.15 eV, which is within the method's error.", "In HSE06 the charge +1 is stable over less than 0.15 eV, which is within the method's error."], "host_values": {"lattice_constants_Å": {"HSE06": [3.678], "r²SCAN+rVV10": [3.678], "rev-vdW-DF2": [3.664]}, "bonds_in_HSE06_Å": {"Zr–S": [2.56]}, "band_gap_eV": {"HSE06": 2.05, "screened hybrid": 2.86, "r²SCAN+rVV10": 1.54, "rev-vdW-DF2": 1.14, "r²SCAN+rVV10 with spin–orbit coupling": 1.49, "G₀W₀ from r²SCAN, on HSE06's structure": 2.77}, "valence_band_from_the_vacuum_eV": {"HSE06": -7.11, "screened hybrid": -7.51, "r²SCAN+rVV10": -6.8, "rev-vdW-DF2": -6.59, "r²SCAN+rVV10 with spin–orbit coupling": -6.76}, "static_screening_length_in_r²SCAN+rVV10_Å": 122.3, "carriers_trapped_by_the_perfect_sheet": {"about": "In the same cells and methods, the sheet with no defect was searched for a pair of holes or of electrons that traps itself, from joined atoms and broken bonds, and in HSE06 for a single carrier, from a few distortions. A positive depth means that they are lower trapped than in the band, and a negative one that the state is metastable. No barrier to trapping was calculated, and none of this was checked against a measurement.", "states": [{"carriers": "two holes", "structure_in_HSE06": "Of the host's atoms, these have drawn together: S–S from 3.68 to 2.08 Å. Of the host's atoms, these have drawn apart: S–Zr from 2.56 to 3.67 Å (×2). The sheet bends by 0.3 Å across the cell.", "transition": "(+2/0)", "above_the_valence_band_eV": {"HSE06": -0.04, "screened hybrid": 0.24, "r²SCAN+rVV10": -0.44}}]}, "formation_energy_eV_per_formula_unit": {"HSE06": -5.29, "r²SCAN+rVV10": -5.19, "rev-vdW-DF2": -4.7}}, "formation_energy_when_neutral_eV": {"caution": "Some of these results are doubtful; see the notes after them.", "from O₂ gas": {"HSE06": -0.42, "r²SCAN+rVV10": -0.58, "rev-vdW-DF2": -0.7}, "notes_on_the_results": {"caution": ["At the charge 0 the same atoms were 1.3 eV lower as another defect, in HSE06, which isn't counted."]}}, "energy_released_as_the_free_neutral_atom_joins_the_sheet_eV": {"HSE06": 3.14, "r²SCAN+rVV10": 3.41, "rev-vdW-DF2": 3.78}, "charge_with_the_Fermi_level_at_mid_gap": {"HSE06": "0", "screened hybrid": "0", "r²SCAN+rVV10": "0"}, "charges_stable_within_the_gap": {"HSE06": [2, 1, 0], "screened hybrid": [2, 1, 0, -2]}, "charge_transition_levels": [{"transition": "(+2/+1)", "caution": "Some of these results are doubtful; see the notes after them.", "from_the_vacuum_eV": {"HSE06": -7.01, "screened hybrid": -7.18, "r²SCAN+rVV10": -7.22, "r²SCAN+rVV10 with spin–orbit coupling": -7.22}, "above_the_valence_band_eV": {"HSE06": 0.1, "screened hybrid": 0.32, "r²SCAN+rVV10": -0.42, "r²SCAN+rVV10 with spin–orbit coupling": -0.46}, "below_the_conduction_band_eV": {"HSE06": 1.95, "screened hybrid": 2.54, "r²SCAN+rVV10": 1.95, "r²SCAN+rVV10 with spin–orbit coupling": 1.96}, "notes_on_the_results": {"caution": ["In HSE06 and the screened hybrid the perfect sheet's own level for trapped holes is deeper than this one or within 0.2 eV of it, so in this step the defect holds them little better, if at all. At the charge +2 the same atoms were 0.5 eV lower as another defect, in HSE06, which isn't counted. At the charge +1 the same atoms were 0.2 eV lower as another defect, in r²SCAN+rVV10's rough search, which isn't counted."]}}, {"transition": "(+1/0)", "caution": "Some of these results are doubtful; see the notes after them.", "from_the_vacuum_eV": {"HSE06": -6.89, "screened hybrid": -6.91, "r²SCAN+rVV10": -6.82, "r²SCAN+rVV10 with spin–orbit coupling": -6.82}, "above_the_valence_band_eV": {"HSE06": 0.22, "screened hybrid": 0.6, "r²SCAN+rVV10": -0.02, "r²SCAN+rVV10 with spin–orbit coupling": -0.06}, "below_the_conduction_band_eV": {"HSE06": 1.84, "screened hybrid": 2.26, "r²SCAN+rVV10": 1.55, "r²SCAN+rVV10 with spin–orbit coupling": 1.55}, "notes_on_the_results": {"caution": ["At the charge +1 the same atoms were 0.2 eV lower as another defect, in r²SCAN+rVV10's rough search, which isn't counted. At the charge 0 the same atoms were 1.3 eV lower as another defect, in HSE06, which isn't counted."]}}, {"transition": "(0/-1)", "caution": "Some of these results are doubtful; see the notes after them.", "from_the_vacuum_eV": {"HSE06": -4.95, "screened hybrid": -4.99}, "above_the_valence_band_eV": {"HSE06": 2.16, "screened hybrid": 2.51}, "below_the_conduction_band_eV": {"HSE06": -0.11, "screened hybrid": 0.34}, "notes_on_the_results": {"caution": ["At the charge 0 the same atoms were 1.3 eV lower as another defect, in HSE06, which isn't counted. At the charge -1 the same atoms were 0.2 eV lower as another defect, in r²SCAN+rVV10's rough search, which isn't counted. In HSE06 the charge -1 is never the lowest (negative U)."]}}, {"transition": "(-1/-2)", "caution": "Some of these results are doubtful; see the notes after them.", "from_the_vacuum_eV": {"HSE06": -5.12, "screened hybrid": -5.22}, "above_the_valence_band_eV": {"HSE06": 1.99, "screened hybrid": 2.29}, "below_the_conduction_band_eV": {"HSE06": 0.07, "screened hybrid": 0.57}, "notes_on_the_results": {"caution": ["At the charge -1 the same atoms were 0.2 eV lower as another defect, in r²SCAN+rVV10's rough search, which isn't counted. At the charge -2 the same atoms were 1.6 eV lower as another defect, in r²SCAN+rVV10's rough search, which isn't counted. In HSE06 the charge -1 is never the lowest (negative U)."]}}, {"transition": "(0/-2)", "caution": "Some of these results are doubtful; see the notes after them.", "from_the_vacuum_eV": {"HSE06": -5.03, "screened hybrid": -5.1, "r²SCAN+rVV10": -5.09, "rev-vdW-DF2": -5.19, "r²SCAN+rVV10 with spin–orbit coupling": -5.09}, "above_the_valence_band_eV": {"HSE06": 2.08, "screened hybrid": 2.4, "r²SCAN+rVV10": 1.71, "rev-vdW-DF2": 1.4, "r²SCAN+rVV10 with spin–orbit coupling": 1.67}, "below_the_conduction_band_eV": {"HSE06": -0.02, "screened hybrid": 0.46, "r²SCAN+rVV10": -0.17, "rev-vdW-DF2": -0.27, "r²SCAN+rVV10 with spin–orbit coupling": -0.17}, "notes_on_the_results": {"caution": ["At the charge 0 the same atoms were 1.3 eV lower as another defect, in HSE06, which isn't counted. At the charge -2 the same atoms were 1.6 eV lower as another defect, in r²SCAN+rVV10's rough search, which isn't counted."]}}], "agreement_of_the_methods": "HSE06, r²SCAN+rVV10 and rev-vdW-DF2 agree on the sign of the formation energy from the elements, and span 0.28 eV, or 40% of the largest. HSE06, screened hybrid and r²SCAN+rVV10 agree on its charge at mid-gap. From the vacuum, the 3 functionals' (+2/+1) levels span 0.21 eV, or 10% of HSE06's gap. From the vacuum, the 3 functionals' (+1/0) levels span 0.09 eV, or 4% of HSE06's gap. From the vacuum, the 2 functionals' (0/-1) levels span 0.04 eV, or 2% of HSE06's gap. From the vacuum, the 2 functionals' (-1/-2) levels span 0.10 eV, or 5% of HSE06's gap. From the vacuum, the 4 functionals' (0/-2) levels span 0.16 eV, or 8% of HSE06's gap.", "states": [{"charge": 2, "method": "HSE06", "net_spin_μB": 0, "structure": "One O lies 0.34 Å beyond the sheet's outer plane of atoms, with 1 S at 1.64 Å and 1 Zr at 1.99 Å. Of the host's atoms, these have drawn together: S–S from 3.68 to 2.08 Å. Of the host's atoms, these have drawn apart: S–Zr from 2.56 to 3.53 Å and S–Zr from 2.56 to 3.67 Å. The sheet bends by 0.2 Å across the cell.", "Bader_charges_e": ["O -1.15"], "one_electron_levels_in_the_gap_eV": {"HSE06": [], "r²SCAN+rVV10 with spin–orbit coupling": []}, "charge_correction_eV": 1.73, "nearest_atoms": ["O 0.00 0.00 1.76", "S 1.58 -0.42 1.61", "Zr -0.13 1.00 0.05", "S -2.96 -0.41 1.61", "S -0.32 3.11 1.42", "S -0.33 -1.16 -1.34", "S -0.29 -3.39 1.35", "Zr 1.55 -2.44 -0.18", "Zr -2.14 -2.43 -0.08", "Zr 3.47 0.94 0.08"], "next_states_found": [{"higher_by_eV": {"HSE06": 0.54}, "net_spin_μB": 0, "structure": "One O lies 0.33 Å beyond the sheet's outer plane of atoms, with 1 S at 1.54 Å and 1 Zr at 2.22 Å. Of the host's atoms, these have drawn apart: S–Zr from 2.56 to 3.46 Å. The sheet bends by 0.4 Å across the cell."}]}, {"charge": 1, "method": "HSE06", "net_spin_μB": 1, "structure": "One O lies 0.38 Å beyond the sheet's outer plane of atoms, with 1 S at 1.56 Å and 1 Zr at 2.11 Å. Of the host's atoms, these have drawn apart: S–Zr from 2.56 to 3.35 Å. The sheet bends by 0.2 Å across the cell.", "largest_moments_μB": ["S 0.43", "O 0.25", "S 0.05", "S 0.05"], "Bader_charges_e": ["O -1.22"], "one_electron_levels_in_the_gap_eV": {"HSE06": ["1.06: down, empty, 64% on S, 19% on O, 17% on Zr"], "r²SCAN+rVV10 with spin–orbit coupling": ["0.35: empty"]}, "charge_correction_eV": 0.44, "nearest_atoms": ["O 0.00 0.00 1.85", "S -1.36 -0.78 1.81", "Zr 1.22 0.71 0.28", "S 3.05 -0.46 1.58", "S 1.12 2.88 1.58", "Zr -0.81 -2.71 -0.22", "Zr -2.75 0.65 -0.22", "S 1.06 -1.36 -1.24", "S -0.65 1.60 -1.24", "S 0.96 -3.59 1.41", "S -2.63 2.62 1.41"], "next_states_found": [{"higher_by_eV": {"HSE06": 1.42}, "net_spin_μB": 1, "structure": "One O lies 0.34 Å beyond the sheet's outer plane of atoms, with 1 S at 1.65 Å and 1 Zr at 1.99 Å. Of the host's atoms, these have drawn together: S–S from 3.68 to 2.08 Å. Of the host's atoms, these have drawn apart: S–Zr from 2.56 to 3.52 Å and S–Zr from 2.56 to 3.69 Å. The sheet bends by 0.2 Å across the cell."}]}, {"charge": 0, "method": "HSE06", "net_spin_μB": 0, "structure": "One O lies 0.66 Å beyond the sheet's outer plane of atoms, with 1 S at 1.64 Å and 1 Zr at 2.00 Å. The sheet bends by 0.2 Å across the cell.", "Bader_charges_e": ["O -1.15"], "one_electron_levels_in_the_gap_eV": {"HSE06": [], "r²SCAN+rVV10 with spin–orbit coupling": []}, "nearest_atoms": ["O 0.00 0.00 2.27", "S 1.34 -0.78 1.74", "Zr -0.84 0.48 0.52", "S -0.91 2.81 1.64", "S -2.89 -0.62 1.64", "Zr 2.89 0.56 0.01", "Zr 0.95 -2.79 0.01", "S 0.87 1.50 -1.15", "S -0.87 -1.51 -1.15", "S 2.84 2.61 1.53", "S -0.84 -3.77 1.53"]}, {"charge": -1, "method": "HSE06", "net_spin_μB": 1, "structure": "One O lies 0.74 Å beyond the sheet's outer plane of atoms, with 1 S at 1.64 Å and 1 Zr at 2.01 Å. The sheet bends by 0.2 Å across the cell.", "largest_moments_μB": ["Zr 0.21", "Zr 0.21", "S 0.07", "S 0.06", "O 0.05"], "Bader_charges_e": ["O -1.14"], "one_electron_levels_in_the_gap_eV": {"HSE06": ["1.62: up, filled, 54% on Zr, 41% on S, 5% on O"]}, "charge_correction_eV": 0.44, "nearest_atoms": ["O 0.00 0.00 2.36", "S 1.32 -0.76 1.74", "Zr -0.80 0.46 0.57", "S -2.88 -0.63 1.67", "S -0.89 2.81 1.67", "Zr 1.03 -2.71 0.07", "Zr 2.86 0.47 0.07", "S -0.85 -1.51 -1.13", "S 0.88 1.49 -1.13", "S -0.83 -3.79 1.56", "S 2.87 2.61 1.56"], "next_states_found": [{"higher_by_eV": {"HSE06": 1.41}, "net_spin_μB": 1, "structure": "One O lies 1.29 Å beyond the sheet's outer plane of atoms, in line with a site of Zr along the normal, with 1 Zr at 1.75 Å. The sheet bends by 0.5 Å across the cell."}]}, {"charge": -2, "method": "HSE06", "net_spin_μB": 0, "structure": "One Zr lies 1.14 Å along the normal from a site of Zr, with 1 O at 1.75 Å, 6 S at 2.64 (×3) and 3.04 (×3) Å and 6 Zr at 3.82 Å. One O lies 1.46 Å beyond the sheet's outer plane of atoms, in line with a site of Zr along the normal, with 1 Zr at 1.75 Å. The sheet bends by 0.4 Å across the cell.", "Bader_charges_e": ["Zr +2.21", "O -1.01"], "one_electron_levels_in_the_gap_eV": {"HSE06": [], "r²SCAN+rVV10 with spin–orbit coupling": []}, "charge_correction_eV": 1.92, "nearest_atoms": ["Zr 0.00 0.00 1.51", "O 0.00 0.00 3.26", "S -1.69 0.98 -0.81", "S 1.69 0.98 -0.81", "S 0.00 -1.95 -0.81", "S 0.00 2.61 1.95", "S 2.26 -1.30 1.95", "S -2.26 -1.30 1.95", "Zr -1.81 3.15 0.32", "Zr -3.63 0.00 0.32", "Zr 1.81 3.15 0.32", "Zr -1.82 -3.14 0.32", "Zr 1.82 -3.14 0.32", "Zr 3.63 0.00 0.32"], "next_states_found": [{"higher_by_eV": {"HSE06": 0.53}, "net_spin_μB": 0, "structure": "One O lies 0.78 Å beyond the sheet's outer plane of atoms, with 1 S at 1.67 Å and 1 Zr at 2.01 Å. The sheet bends by 0.2 Å across the cell."}]}], "lowest_neutral_shapes_of_the_search": [{"method": "r²SCAN+rVV10, roughly, in the small cell", "above_the_lowest_eV": 0.0, "net_spin_μB": 0, "structure": "One O lies 0.67 Å beyond the sheet's outer plane of atoms, with 1 S at 1.64 Å and 1 Zr at 2.02 Å."}, {"method": "r²SCAN+rVV10, roughly, in the small cell", "above_the_lowest_eV": 0.99, "net_spin_μB": 0, "structure": "One O lies 1.50 Å beyond the sheet's outer plane of atoms, in line with a site of S along the normal, with 1 S at 1.50 Å."}], "the_same_neutral_atoms_as_another_defect": {"lower_by_eV": {"HSE06": 1.28, "r²SCAN+rVV10": 1.29}, "method": "HSE06", "net_spin_μB": 0, "structure": "One S lies 0.55 Å outwards and 0.87 Å sideways from a site of S, with 1 S at 2.06 Å and 2 Zr at 2.60 and 2.66 Å. From it, that site's other neighbours are 1 Zr at 3.82 Å. One S lies 0.58 Å outwards and 1.21 Å sideways from a site of S, with 1 S at 2.06 Å and 2 Zr at 2.62 Å. One O lies 0.81 Å inwards and 0.13 Å sideways from a site of S, with 3 Zr at 2.08 and 2.11 (×2) Å. Those two sites are 3.68 Å apart, in one plane of atoms. The sheet bends by 0.2 Å across the cell."}, "run_times": ["r²SCAN+rVV10 single point in our DFT code (36 atoms): 11 s on 4 vCPUs (AMD EPYC).", "r²SCAN+rVV10 rough relaxations of the search, up to eight in turn, in our DFT code, 18 runs (37 atoms): 73 to 1,015 s each on 4 vCPUs (AMD EPYC, Intel Xeon).", "relaxations with a learned potential, and not DFT (37 atoms): 3 s on one shared H100.", "relaxations with the learned potential PET-MAD, and not DFT (37 atoms): 75 s on 16 vCPUs (Intel Xeon).", "r²SCAN+rVV10 single point in our DFT code, 6 runs (108 to 109 atoms): 44 to 98 s each on 16 vCPUs (AMD EPYC).", "r²SCAN+rVV10 relaxation in our DFT code, 12 runs (109 atoms): 69 to 448 s each on 16 vCPUs (AMD EPYC, Intel Xeon).", "HSE06 single point in our DFT code (108 atoms): 15 s on one H200.", "HSE06 relaxation in our DFT code, 10 runs (109 atoms): 14 to 33 s each on one H200.", "HSE06 relaxation in our DFT code, 3 runs (109 atoms): 15 to 26 s each on one H100.", "HSE06 relaxation in our DFT code, 3 runs (109 atoms): 227 to 1,221 s each on 16 vCPUs (AMD EPYC, Intel Xeon).", "r²SCAN+rVV10 search for a lower electronic state in our DFT code, 5 runs (109 atoms): 149 to 219 s each on 16 vCPUs (AMD EPYC).", "HSE06 search for a lower electronic state in our DFT code, 4 runs (109 atoms): 39 to 48 s each on one H200.", "screened hybrid single point in our DFT code (108 atoms): 37 s on one H200.", "screened hybrid single point with a search for a lower electronic state in our DFT code, 3 runs (109 atoms): 43 to 120 s each on one H200.", "rev-vdW-DF2 single point in our DFT code (108 atoms): 35 s on 16 vCPUs (AMD EPYC).", "rev-vdW-DF2 relaxation with a search for a lower electronic state in our DFT code, 5 runs (109 atoms): 115 to 517 s each on 16 vCPUs (AMD EPYC, Intel Xeon).", "r²SCAN+rVV10 spin–orbit single point in our DFT code (108 atoms): 15 s on one H200.", "r²SCAN+rVV10 spin–orbit single point with a search for a lower electronic state in our DFT code, 3 runs (109 atoms): 17 to 27 s each on one H200.", "HSE06 search for a lower electronic state in our DFT code (109 atoms): 41 s on one H100.", "screened hybrid single point with a search for a lower electronic state in our DFT code (109 atoms): 132 s on one H100.", "HSE06 search for a lower electronic state in our DFT code, in which at least one calculation stopped for want of memory (109 atoms): 3,793 s on 16 vCPUs (Intel Xeon).", "HSE06 search for a lower electronic state in our DFT code (109 atoms): 1,037 s on 60 vCPUs (Intel Xeon).", "screened hybrid single point with a search for a lower electronic state in our DFT code (109 atoms): 1,767 s on 32 vCPUs (Intel Xeon).", "r²SCAN+rVV10 spin–orbit single point with a search for a lower electronic state in our DFT code (109 atoms): 302 s on 32 vCPUs (Intel Xeon)."]}